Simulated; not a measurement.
{"material": "amorphous Zr₆₃Zn₃₇ oxide", "family": "optical oxide films and glasses", "design": {"base": "Zr", "second": "Zn", "second_percent": 37, "third": null, "third_percent": 0, "fourth": null, "fourth_percent": 0}, "nominal_atomic_percent": {"O": 61.98, "Zn": 14.07, "Zr": 23.95}, "method": "One cell of this glass, which learned potentials quenched from the melt and DFT then relaxed. One cell's values scatter about the glass's. Springs kept the hot anions from pairing. So fast a quench leaves more disorder than a real glass has, and the composition may really crystallise or unmix. VASP then calculated the cells in r²SCAN+rVV10 at one k-point, without spin. A cell counts as relaxed if no force is over 0.15 eV/Å. A learned potential proposes how the ions follow a strain or a field, and directions in which it slides are pinned. That can leave one cell's modulus a fifth too high. The moduli are Voigt's averages, an upper bound. Neighbours are counted within 1.32 times the cation's usual distance to its three nearest anions, and their means are over the cations. The mean bond length averages each kind of bond's median. The formation energy is from the elements' crystals and molecules, whose runs had their own cutoff and k-meshes, with no correction. The electrons' responses are plain r²SCAN's. The spectrum is of independent electrons on a finer mesh, with the empty bands raised by HSE06's shift. Tauc's line is fitted where α is 30,000 to 200,000 per cm, and no gap is given where it ends well below the cells' lowest transitions. The index is at 633 nm, from ε∞ in a finite field, with that spectrum's dispersion.", "check_against_measurements": {"summary": "Against measurements on dense films and bulk glasses of oxides and oxynitrides, this method's mean error, and its root-mean-square error in a change, were: density 1% low and 5% (45 cases); Young's modulus 18% low and 21% (29 cases); index 1% high and 3% (34 cases); dielectric constant κ 3% low and 37% (76 cases); Tauc gap 13% low and 23% (31 cases, and 1 with no value). Over amorphous materials of all sorts, they were 1% high and 2% for 50 bond lengths, and 1% high and 13% for 53 coordination numbers. No formation energy or thermal conductivity was compared.", "properties": {"density": {"bar": "met", "least_change_taken_as_resolved": "12%"}, "Young's modulus": {"bar": "missed, with an error in a change of 21% (23% among films), against a bar of 11% and 64% for predicting no change", "least_change_taken_as_resolved": "26%"}, "refractive index": {"bar": "missed, with an error in a change of 4.1% among films, against a bar of 3.5% and 19% for predicting no change", "least_change_taken_as_resolved": "7%"}, "dielectric constant κ": {"bar": "missed, with an error in a change of 37% (45% among films), against a bar of 15% and 90% for predicting no change", "least_change_taken_as_resolved": "57%"}, "Tauc gap": {"bar": "missed, with an error in a change of 23%, against a bar of 9% and 39% for predicting no change", "least_change_taken_as_resolved": "26%"}, "mean bond length": {"bar": "missed, with an error in a change of 2.7% among films, against a bar of 2% and 22% for predicting no change", "least_change_taken_as_resolved": "4%"}, "mean coordination number": {"bar": "missed, with an error in a change of 13% (15% among films), against a bar of 10% and 69% for predicting no change", "least_change_taken_as_resolved": "17%"}}}, "known_limit": "In the comparison with measurements, five of nine films with much La or Zr had a calculated κ of 1.6 to 1.8 times the measured one, though two of LaLuO₃ had a third too little. So a rise in κ that comes from adding either may not be real.", "atoms_in_the_cell": {"O": 62, "Zn": 14, "Zr": 24}, "density_g_per_cm3": 5.584, "youngs_modulus_gpa": 129.207, "mean_coordination": 5.816, "mean_bond_length_angstrom": 2.1, "formation_energy_ev_per_atom": -3.067, "static_dielectric_constant": 20.261, "refractive_index": 2.14, "tauc_gap_ev": 4.884, "bulk_modulus_gpa": 122.52, "shear_modulus_gpa": 48.786, "electronic_dielectric_constant": 4.428, "hse06_gap_between_levels_at_gamma_ev": 4.864, "failures": [], "structure_from_the_learned_potential": {"cubic_cell_side_angstrom": 10.675, "positions_angstrom": {"O": [[3.505, 6.345, 2.984], [0.407, 7.446, 3.198], [1.529, 10.064, 7.159], [5.031, 7.452, 8.668], [6.705, 5.107, 5.475], [1.817, 2.069, 6.827], [3.486, 3.648, 1.489], [6.488, 3.94, 8.214], [1.788, 2.569, 3.906], [4.87, 1.553, 10.53], [4.196, 0.323, 5.002], [8.665, 9.499, 1.975], [6.361, 6.513, 10.645], [1.513, 5.132, 7.649], [1.639, 7.656, 5.989], [9.612, 5.127, 4.925], [7.152, 2.119, 2.499], [1.58, 5.014, 4.89], [10.241, 1.588, 8.025], [5.392, 0.343, 2.243], [10.091, 1.791, 2.706], [6.312, 7.18, 2.554], [7.644, 1.284, 8.028], [8.53, 9.168, 9.97], [9.884, 2.37, 5.5], [3.476, 8.393, 0.723], [0.666, 9.669, 1.551], [4.165, 4.751, 4.934], [6.78, 2.454, 5.414], [10.2, 1.333, 0.021], [4.381, 2.426, 3.5], [1.51, 0.056, 4.742], [8.636, 4.204, 0.127], [9.587, 9.924, 7.359], [7.633, 6.379, 8.308], [6.015, 4.615, 2.762], [9.681, 10.161, 4.814], [9.359, 4.243, 7.577], [2.003, 2.052, 9.415], [2.691, 0.845, 1.492], [2.14, 7.588, 8.521], [10.271, 6.99, 9.274], [4.335, 7.459, 5.518], [2.984, 10.39, 9.641], [4.303, 5.089, 7.416], [1.042, 7.045, 0.712], [6.931, 10.018, 4.685], [9.671, 7.472, 6.471], [3.427, 5.246, 10.0], [8.805, 4.132, 2.684], [6.033, 3.88, 0.106], [7.654, 1.236, 10.632], [0.966, 4.484, 2.391], [7.623, 7.379, 4.867], [8.87, 6.789, 1.396], [7.002, 9.013, 7.459], [4.757, 2.0, 7.744], [0.281, 9.618, 9.631], [3.03, 9.251, 3.481], [0.669, 4.216, 9.93], [5.944, 9.298, 0.02], [3.995, 9.75, 7.251]], "Zn": [[2.508, 3.474, 10.612], [8.027, 8.008, 3.014], [5.302, 8.386, 6.892], [3.565, 8.577, 9.32], [5.204, 7.771, 1.142], [10.132, 10.502, 2.979], [9.078, 5.293, 9.266], [0.252, 6.64, 4.899], [8.352, 2.598, 6.754], [7.349, 3.683, 3.982], [4.29, 10.423, 0.607], [5.396, 3.67, 6.426], [10.48, 5.897, 2.049], [7.065, 10.392, 1.235]], "Zr": [[7.311, 5.304, 1.315], [6.247, 2.211, 9.183], [0.372, 8.372, 7.801], [1.359, 0.383, 0.068], [2.873, 0.907, 3.495], [8.4, 5.792, 6.374], [8.29, 9.109, 5.843], [2.85, 9.306, 5.583], [5.95, 0.935, 4.216], [5.282, 5.363, 9.15], [0.678, 3.292, 8.076], [5.228, 2.578, 1.576], [10.57, 3.515, 3.909], [0.133, 0.647, 6.159], [5.482, 6.253, 4.196], [1.572, 6.03, 9.67], [10.058, 8.397, 0.508], [2.914, 4.238, 3.343], [3.123, 0.908, 7.922], [6.964, 8.095, 9.275], [8.861, 2.447, 1.265], [9.087, 0.381, 9.183], [2.834, 5.847, 6.253], [2.265, 7.835, 2.344]]}}, "structure_relaxed_by_dft": {"cubic_cell_side_angstrom": 10.68, "positions_angstrom": {"O": [[3.497, 6.35, 2.99], [0.395, 7.448, 3.188], [1.542, 10.08, 7.165], [5.04, 7.448, 8.659], [6.713, 5.115, 5.476], [1.824, 2.081, 6.824], [3.49, 3.663, 1.483], [6.5, 3.946, 8.224], [1.789, 2.564, 3.898], [4.883, 1.546, 10.532], [4.196, 0.319, 5.017], [8.677, 9.499, 1.968], [6.357, 6.516, 10.648], [1.511, 5.147, 7.651], [1.641, 7.662, 5.995], [9.619, 5.123, 4.94], [7.143, 2.126, 2.506], [1.583, 5.009, 4.895], [10.257, 1.582, 8.044], [5.382, 0.337, 2.259], [10.084, 1.791, 2.733], [6.31, 7.184, 2.554], [7.655, 1.287, 8.04], [8.536, 9.163, 9.973], [9.916, 2.385, 5.532], [3.464, 8.396, 0.718], [0.676, 9.673, 1.547], [4.174, 4.757, 4.935], [6.788, 2.455, 5.416], [10.209, 1.34, 0.033], [4.382, 2.427, 3.507], [1.501, 0.047, 4.739], [8.631, 4.192, 0.132], [9.592, 9.931, 7.366], [7.646, 6.374, 8.319], [6.012, 4.622, 2.762], [9.68, 10.185, 4.825], [9.367, 4.241, 7.575], [2.002, 2.061, 9.408], [2.694, 0.858, 1.493], [2.141, 7.598, 8.528], [10.28, 7.0, 9.269], [4.334, 7.467, 5.512], [2.986, 10.403, 9.642], [4.294, 5.08, 7.423], [1.037, 7.037, 0.717], [6.938, 10.023, 4.689], [9.683, 7.479, 6.469], [3.423, 5.242, 9.992], [8.813, 4.145, 2.686], [6.03, 3.881, 0.109], [7.665, 1.224, 10.649], [0.966, 4.479, 2.389], [7.63, 7.389, 4.872], [8.862, 6.792, 1.376], [7.016, 9.016, 7.469], [4.77, 2.004, 7.743], [0.282, 9.629, 9.636], [3.023, 9.262, 3.48], [0.659, 4.222, 9.924], [5.947, 9.301, 0.018], [4.006, 9.745, 7.263]], "Zn": [[2.485, 3.477, 10.625], [8.026, 8.018, 3.013], [5.321, 8.391, 6.879], [3.581, 8.596, 9.295], [5.201, 7.775, 1.138], [10.153, 10.499, 2.986], [9.087, 5.281, 9.276], [0.251, 6.645, 4.902], [8.349, 2.605, 6.753], [7.353, 3.692, 3.986], [4.291, 10.425, 0.603], [5.395, 3.669, 6.431], [10.474, 5.888, 2.037], [7.061, 10.404, 1.243]], "Zr": [[7.304, 5.295, 1.308], [6.256, 2.213, 9.188], [0.374, 8.382, 7.81], [1.362, 0.383, 0.066], [2.876, 0.894, 3.501], [8.405, 5.801, 6.38], [8.298, 9.119, 5.853], [2.856, 9.31, 5.588], [5.956, 0.939, 4.221], [5.284, 5.361, 9.156], [0.67, 3.297, 8.057], [5.216, 2.578, 1.577], [10.583, 3.528, 3.921], [0.135, 0.644, 6.17], [5.486, 6.259, 4.196], [1.573, 6.034, 9.671], [10.061, 8.396, 0.51], [2.923, 4.228, 3.351], [3.129, 0.918, 7.922], [6.971, 8.093, 9.284], [8.872, 2.44, 1.277], [9.098, 0.381, 9.2], [2.837, 5.85, 6.256], [2.262, 7.84, 2.339]]}}, "run_times": ["melt and quench on the learned potential PET-MAD-S 1.6 (with VASP's single points, to correct its pressure), 6 runs (100 atoms): 4,101 to 4,735 s each on 4 vCPUs (Intel Xeon).", "r²SCAN+rVV10 relaxation in VASP, 6 runs (100 atoms): 552 to 2,035 s each on 16 vCPUs (AMD EPYC, Intel Xeon).", "r²SCAN response to a field in VASP, 4 runs (100 atoms): 1,118 to 2,393 s each on 16 vCPUs (AMD EPYC, Intel Xeon).", "r²SCAN+rVV10 force constants in VASP, 4 runs (100 atoms): 985 to 1,940 s each on 16 vCPUs (AMD EPYC, Intel Xeon).", "r²SCAN+rVV10 elastic constants in VASP, 6 runs (100 atoms): 1,798 to 3,273 s each on 16 vCPUs (AMD EPYC, Intel Xeon).", "HSE06 levels in VASP, 4 runs (100 atoms): 327 to 381 s each on 16 vCPUs (AMD EPYC).", "r²SCAN optical spectrum in VASP, 4 runs (100 atoms): 673 to 1,291 s each on 16 vCPUs (AMD EPYC, Intel Xeon)."]}